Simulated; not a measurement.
{"formula": "MnFeAs", "space_group": "P-62m", "property": "electric field gradients and quadrupole couplings", "method": {"name": "r²SCAN", "program": "dft", "known_error": "In our tests on 74 crystals, none a known magnet or with a U, 83 quadrupole couplings lay typically 10% from the measured ones, but small ones can be far off, and in four salts with nearly degenerate d orbitals Fe's Mössbauer splittings were mostly 1.6 to 3 times too large."}, "notes": ["The gradients are for atoms at rest. Vzz is the tensor's principal value of largest size. A coupling is the size of eQVzz/h, for the isotope's tabulated quadrupole moment Q (Stone, IAEA, INDC(NDS)-0833, 2021). A site's number counts its element's sites in the structure's order.", "The remaining notes are on the crystal's structure and ground state.", "A real form can lie above another if it is made at high pressure or temperature. DFT can also misrank two forms, as r²SCAN puts rutile above anatase, and hcp Co above bcc.", "r²SCAN puts the magnetic metals Cr, Fe and Co too low in energy beside many of their compounds, so one that has been made can seem unstable, most of all where that element is among its competing phases.", "r²SCAN can give a metal moments that are too large, or that the real one lacks, and can choose the wrong order.", "r²SCAN's large moments on Mn made several metals' volumes over 5% too large in our tests."], "caution": "Some of these results are doubtful; see the notes after them.", "values": {"sites": {"Mn": {"Vzz_1e21_V_per_m2": 2.89, "asymmetry": 0.25, "isotope": "55Mn", "quadrupole_coupling_size_MHz": 23.1, "highest_NQR_line_MHz": 6.83}, "Fe": {"Vzz_1e21_V_per_m2": 3.71, "asymmetry": 0.05}, "As1": {"Vzz_1e21_V_per_m2": -3.92, "asymmetry": 0.69, "Vzz_axis": "along c", "isotope": "75As", "quadrupole_coupling_size_MHz": 29.5, "highest_NQR_line_MHz": 15.9}, "As2": {"Vzz_1e21_V_per_m2": 2.5, "asymmetry": 0.75, "Vzz_axis": "along c", "isotope": "75As", "quadrupole_coupling_size_MHz": 18.8, "highest_NQR_line_MHz": 10.2}}}, "structure": {"cell": {"a": 6.273, "c": 3.738}, "sites": [["Mn", "3f", 0.4062, 0, 0], ["Fe", "3g", 0.7568, 0, 0.5], ["As", "1a", 0, 0, 0], ["As", "2d", "1/3", "2/3", 0.5]], "relaxed_in": "r²SCAN", "starting_structure": "a measured one from the Crystallography Open Database"}, "ground_state": {"method": "r²SCAN", "program": "dft", "energy_above_hull_meV_per_atom": 91, "magnetic_order": "antiferromagnetic"}, "notes_on_the_results": {"notes": ["By Löwdin's projections, As1's p orbital along the axis of Vzz holds 1.38 electrons, and the two across it 1.38 each on average; As2's p orbital along the axis of Vzz holds 1.41 electrons, and the two across it 1.39 each on average. These counts move charge from anions to cations, so they compare only between sites with like neighbours, and to about 0.03 electron. In our tests an imbalance of under 0.2 electron followed the gradient poorly.", "At Mn and Fe, a coarser mesh of k-points may change the gradient by up to a quarter, or by 0.04 × 10²¹ V/m² where it is small.", "The gradients are those of the magnetic state, whose order, uneven filling of the orbitals or slight distortion can give a site a gradient or an asymmetry that the structure's symmetry forbids. Where it makes a site's atoms differ, the largest is given. Vzz runs from +1.81 to +2.89 at Mn and from +2.45 to +3.71 at Fe. An NQR line leaves out the hyperfine field of that order, which would split it.", "The remaining notes are on the crystal's structure and ground state.", "Its volume ends 6% larger than in the measured structure from which it began, which is beyond the usual error.", "Another structure of this formula, one from the Materials Project in space group P4/nmm, lies 84 meV per atom below the crystal.", "A non-collinear magnetic order, of which none was calculated, is likely to be lower.", "In its magnetic order, a distortion strains the crystal by up to 1.0% and shifts atoms by up to 0.10 Å, which is averaged out in the structure that is given."]}, "run_times": {"this_property": ["r²SCAN single point with electric field gradients, 2 runs (18 atoms, spin-polarised): 2.1 min (352 k-points) and 4.1 min (720 k-points) on 16 vCPUs (AMD EPYC).", "r²SCAN single point (18 atoms, 480 k-points, spin-polarised): 5.0 min on 16 vCPUs (Intel Xeon).", "Together these used 3.0 vCPU-hours."]}}